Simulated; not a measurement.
{"formula": "Na3BO3", "space_group": "P2_1/c", "property": "band gap", "method": {"name": "HSE06, without phonons or spin–orbit coupling, but for the values that name the coupling", "program": "dft"}, "notes": ["Coordinates of k are in the reciprocal axes of the conventional cell."], "structure": {"cell": {"a": 5.661, "b": 7.408, "c": 9.535, "beta": 123.45}, "sites": [["Na", "4e", 0.0471, 0.1503, 0.4292], ["Na", "4e", 0.2073, 0.5266, 0.4543], ["Na", "4e", 0.4019, 0.2197, 0.2763], ["B", "4e", 0.2795, 0.6608, 0.8461], ["O", "4e", 0.0589, 0.6484, 0.8702], ["O", "4e", 0.2521, 0.5828, 0.7058], ["O", "4e", 0.4853, 0.2331, 0.0473]], "relaxed_in": "r²SCAN", "starting_structure": "a measured one from the Crystallography Open Database"}, "values": {"band_gap_eV": 4.83, "gap_type": "indirect", "valence_top_at": "zone-boundary point k = (0.5, 0, 0)", "conduction_bottom_at": "Γ", "least_direct_gap_eV": 4.93, "least_direct_gap_at": "Γ", "band_gap_with_spin_orbit_eV": 4.83}, "ground_state": {"method": "r²SCAN", "program": "dft", "energy_above_hull_meV_per_atom": 0, "band_gap_eV": 3.73, "magnetic_order": "none"}, "notes_on_the_results": {"notes": ["Spin–orbit coupling doesn't change the gap in r²SCAN on this structure, and so is taken not to change HSE06's."], "on_the_method": {"known_error": "In our tests on crystals other than halides to which it gave 4 to 6 eV, HSE06 missed 14 measured band gaps by 0.4 eV on average, nearly always too narrow, and 28 edges of absorption by as much, either way."}}, "run_times": {"this_property": ["HSE06 single point (28 atoms, 16 k-points): 19 s on 16 vCPUs (Intel Xeon).", "r²SCAN+SOC single point with band energies (28 atoms, 36 k-points, with a search for the band edges over many further k-points): 21 s on 16 vCPUs (AMD EPYC).", "Together these used 11 vCPU-minutes.", "Of these, the runs added for a study of the band edges with spin–orbit coupling (methods run: r²SCAN+SOC) used 5.6 vCPU-minutes.", "A calculation may also rest on runs that weren't added for it."]}}